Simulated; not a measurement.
{"formula": "MgIn4Bi", "space_group": "Cmcm", "property": "optical response and colour of a metal", "method": {"name": "r²SCAN", "program": "dft", "known_error": "In our tests on 21 metals, its reflectance near 633 nm missed the measured one by 4 percentage points in the median, but by 19 to 28 in copper, TiN and AuAl₂, and in an earlier test by 38 in VN."}, "notes": ["The spectrum is that of independent particles, without local fields or spin–orbit coupling. The free electrons' damping isn't calculated, but taken as 0.1 eV. The transitions between bands are smeared by 0.1 eV, and their lifetimes, which would smooth peaks and dips, are left out.", "A reflectance is a flat surface's at normal incidence, and the colour is that of its mirror reflection in daylight. They and ε are means over polarisations. The film is free-standing and has that mean ε, and the sunlight is AM1.5G. The sphere is far smaller than the wavelength, and a value for a range is a mean over photon energy.", "The lowest plasmon is taken as the first energy at which ε₁ rises through zero with an ε₂ under 2, or under 5 if that zero is sharp. The strongest peak of energy loss can lie far higher. Over 8 eV ε₁ often grazes zero, so the plasmon can be many eV wide, and another zero could have counted. Its energy hasn't been tested against measurement."], "values": {"unscreened_plasma_energy_of_free_electrons_eV": 5.76, "least_unscreened_plasma_energy_over_polarisations_eV": 5.1, "polarisation_of_plasmon_and_onset": "along a", "lowest_plasmon_eV": 11.33, "interband_onset_eV": null, "reflectance_percent": {"450 nm": 83, "550 nm": 82, "633 nm": 82, "650 nm": 82}, "permittivity_at_633_nm": {"ε1": -32, "ε2": 24}, "interband_ε2": {"0.5 eV": 220, "0.75 eV": 130, "1 eV": 77, "1.25 eV": 51, "1.5 eV": 36, "2 eV": 22, "3 eV": 7.4, "5 eV": 1.6}, "plasmonic_quality_−ε1/ε2_at_633_nm": 1.3, "colour_CIELAB": {"L*": 93, "a*": 0, "b*": 0, "C*": 1}, "sunlight_absorbed_by_an_opaque_piece_percent": 16, "daylight_through_a_10_nm_film_percent": 14, "width_of_hyperbolic_range_eV": 0.0, "absorption_of_a_small_sphere_in_water_um2_per_um3": {"400 to 700 nm": 6.2, "700 to 1350 nm": 1.6}, "mean_interband_ε2_from_800_to_2500_nm": 94}, "structure": {"cell": {"a": 6.217, "b": 20.383, "c": 5.129}, "sites": [["Mg", "4c", 0, 0.157, 0.25], ["In", "8g", 0.2396, 0.9544, 0.25], ["In", "8g", 0.2471, 0.2953, 0.25], ["Bi", "4c", 0, 0.6074, 0.25]], "relaxed_in": "r²SCAN", "starting_structure": "a calculated one from the Alexandria database"}, "ground_state": {"method": "r²SCAN", "program": "dft", "energy_above_hull_meV_per_atom": 116, "magnetic_order": "none"}, "notes_on_the_results": {"notes": ["The free electrons' plasma energy is 5.76 eV (6.1 along a, 5.1 along b and 6.0 along c). The plasmon is given for light polarised along a, where the crystal conducts best. With the transitions between bands, the lowest plasmon lies at 11.33 eV, where that polarisation's ε₁ rises through zero and ε₂, with the free electrons' part, is 0.20.", "For light polarised along a, the ε₂ of the transitions between bands is already over 1 at 0.3 eV, the lowest energy that is looked at, so no onset is given. A clear window, in which it stays under 1 just above the plasmon, is looked for only where the plasmon lies under 5 eV.", "At 633 nm, depending on the polarisation, it reflects 84% along a, 78% along b and 85% along c, a contrast of 7 points.", "The absorption of a small sphere of it in water has no strong, clear peak between 0.5 and 5 eV, but rises to 110 μm² per μm³ by 5 eV. The sphere's plasmon needs ε₁ near −3.5 and a small ε₂."]}, "run_times": {"this_property": ["r²SCAN single point with independent-particle optics (12 atoms, 224 k-points, 112-point k-mesh for the optics, 168 bands, k·p interpolation between the k-points): 5.6 min on 4 vCPUs (Intel Xeon)."]}}